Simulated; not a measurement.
{"formula": "Mn5SnO8", "space_group": "P1", "property": "electric field gradients and quadrupole couplings", "method": {"name": "r²SCAN+U (U = 1.7 eV on Mn)", "program": "dft", "known_error": "In our tests on 74 crystals, none a known magnet or with a U, 83 quadrupole couplings lay typically 10% from the measured ones, but small ones can be far off, and in four salts with nearly degenerate d orbitals Fe's Mössbauer splittings were mostly 1.6 to 3 times too large."}, "notes": ["The gradients are for atoms at rest. Vzz is the tensor's principal value of largest size. A coupling is the size of eQVzz/h, for the isotope's tabulated quadrupole moment Q (Stone, IAEA, INDC(NDS)-0833, 2021). A site's number counts its element's sites in the structure's order.", "Spin–orbit coupling is left out, which can move the gradients at and beside Sn. In our tests it moved some heavy elements' by next to nothing, and Bi's in Bi₂Se₃ by over half.", "The gradients are those of the magnetic state, whose order, uneven filling of the orbitals or slight distortion can give a site a gradient or an asymmetry that the structure's symmetry forbids. Where it makes a site's atoms differ, the largest is given. An NQR line leaves out the hyperfine field of that order, which would split it.", "The remaining notes are on the crystal's structure and ground state.", "In our tests on oxides, the gap in r²SCAN with a U missed measured ones by 0.5 eV on average, and was about as often too wide as too narrow.", "r²SCAN+U can choose the wrong magnetic order, or give one to a crystal that really has none."], "caution": "Some of these results are doubtful; see the notes after them.", "values": {"sites": {"Mn1": {"Vzz_1e21_V_per_m2": -3.01, "asymmetry": 0.71, "Vzz_axis": "along a", "isotope": "55Mn", "quadrupole_coupling_size_MHz": 24.0, "highest_NQR_line_MHz": 6.66}, "Mn2": {"Vzz_1e21_V_per_m2": 2.54, "asymmetry": 0.76, "Vzz_axis": "towards a neighbouring O", "isotope": "55Mn", "quadrupole_coupling_size_MHz": 20.3, "highest_NQR_line_MHz": 5.57}, "Mn3": {"Vzz_1e21_V_per_m2": 3.07, "asymmetry": 0.58, "Vzz_axis": "towards a neighbouring O", "isotope": "55Mn", "quadrupole_coupling_size_MHz": 24.5, "highest_NQR_line_MHz": 6.94}, "Mn4": {"Vzz_1e21_V_per_m2": -1.81, "asymmetry": 0.66, "Vzz_axis": "at 83° to its shortest bond (to O)", "isotope": "55Mn", "quadrupole_coupling_size_MHz": 14.4, "highest_NQR_line_MHz": 4.04}, "Mn5": {"Vzz_1e21_V_per_m2": -1.56, "asymmetry": 0.89, "Vzz_axis": "along a", "isotope": "55Mn", "quadrupole_coupling_size_MHz": 12.4, "highest_NQR_line_MHz": 3.35}, "Mn6": {"Vzz_1e21_V_per_m2": 1.42, "asymmetry": 0.92, "Vzz_axis": "at 82° to its shortest bond (to O)", "isotope": "55Mn", "quadrupole_coupling_size_MHz": 11.3, "highest_NQR_line_MHz": 3.04}, "Mn7": {"Vzz_1e21_V_per_m2": 1.48, "asymmetry": 0.71, "Vzz_axis": "at 18° to its shortest bond (to O)", "isotope": "55Mn", "quadrupole_coupling_size_MHz": 11.8, "highest_NQR_line_MHz": 3.28}, "Mn8": {"Vzz_1e21_V_per_m2": -1.01, "asymmetry": 0.8, "Vzz_axis": "towards a neighbouring O", "isotope": "55Mn", "quadrupole_coupling_size_MHz": 8.08, "highest_NQR_line_MHz": 2.21}, "Mn9": {"Vzz_1e21_V_per_m2": 1.52, "asymmetry": 0.83, "Vzz_axis": "at 56° to its shortest bond (to O)", "isotope": "55Mn", "quadrupole_coupling_size_MHz": 12.2, "highest_NQR_line_MHz": 3.31}, "Mn10": {"Vzz_1e21_V_per_m2": -2.08, "asymmetry": 0.58, "Vzz_axis": "at 85° to its shortest bond (to O)", "isotope": "55Mn", "quadrupole_coupling_size_MHz": 16.6, "highest_NQR_line_MHz": 4.69}, "Sn1": {"Vzz_1e21_V_per_m2": 3.14, "asymmetry": 0.63}, "Sn2": {"Vzz_1e21_V_per_m2": -2.99, "asymmetry": 0.58}, "O1": {"Vzz_1e21_V_per_m2": 8.57, "asymmetry": 0.31, "isotope": "17O", "quadrupole_coupling_size_MHz": 5.3, "highest_NQR_line_MHz": 1.56}, "O2": {"Vzz_1e21_V_per_m2": 5.18, "asymmetry": 0.4, "isotope": "17O", "quadrupole_coupling_size_MHz": 3.21, "highest_NQR_line_MHz": 0.933}, "O3": {"Vzz_1e21_V_per_m2": 9.29, "asymmetry": 0.13, "isotope": "17O", "quadrupole_coupling_size_MHz": 5.75, "highest_NQR_line_MHz": 1.72}, "O4": {"Vzz_1e21_V_per_m2": 5.4, "asymmetry": 0.33, "isotope": "17O", "quadrupole_coupling_size_MHz": 3.34, "highest_NQR_line_MHz": 0.982}, "O5": {"Vzz_1e21_V_per_m2": 4.96, "asymmetry": 0.48, "isotope": "17O", "quadrupole_coupling_size_MHz": 3.07, "highest_NQR_line_MHz": 0.885}, "O6": {"Vzz_1e21_V_per_m2": 5.39, "asymmetry": 0.47, "isotope": "17O", "quadrupole_coupling_size_MHz": 3.33, "highest_NQR_line_MHz": 0.962}, "O7": {"Vzz_1e21_V_per_m2": 4.35, "asymmetry": 0.5, "isotope": "17O", "quadrupole_coupling_size_MHz": 2.69, "highest_NQR_line_MHz": 0.773}, "O8": {"Vzz_1e21_V_per_m2": 4.45, "asymmetry": 0.56, "isotope": "17O", "quadrupole_coupling_size_MHz": 2.75, "highest_NQR_line_MHz": 0.784}, "O9": {"Vzz_1e21_V_per_m2": 8.39, "asymmetry": 0.46, "isotope": "17O", "quadrupole_coupling_size_MHz": 5.2, "highest_NQR_line_MHz": 1.5}, "O10": {"Vzz_1e21_V_per_m2": 9.35, "asymmetry": 0.45, "isotope": "17O", "quadrupole_coupling_size_MHz": 5.79, "highest_NQR_line_MHz": 1.67}, "O11": {"Vzz_1e21_V_per_m2": 8.8, "asymmetry": 0.4, "isotope": "17O", "quadrupole_coupling_size_MHz": 5.45, "highest_NQR_line_MHz": 1.59}, "O12": {"Vzz_1e21_V_per_m2": 9.62, "asymmetry": 0.43, "isotope": "17O", "quadrupole_coupling_size_MHz": 5.95, "highest_NQR_line_MHz": 1.73}, "O13": {"Vzz_1e21_V_per_m2": 9.42, "asymmetry": 0.09, "isotope": "17O", "quadrupole_coupling_size_MHz": 5.83, "highest_NQR_line_MHz": 1.75}, "O14": {"Vzz_1e21_V_per_m2": 9.1, "asymmetry": 0.39, "isotope": "17O", "quadrupole_coupling_size_MHz": 5.63, "highest_NQR_line_MHz": 1.64}, "O15": {"Vzz_1e21_V_per_m2": 5.35, "asymmetry": 0.38, "isotope": "17O", "quadrupole_coupling_size_MHz": 3.31, "highest_NQR_line_MHz": 0.968}, "O16": {"Vzz_1e21_V_per_m2": 5.28, "asymmetry": 0.35, "isotope": "17O", "quadrupole_coupling_size_MHz": 3.27, "highest_NQR_line_MHz": 0.958}}}, "structure": {"cell": {"a": 6.062, "b": 6.21, "c": 10.523, "alpha": 87.8, "beta": 73.56, "gamma": 61.61}, "sites": [["Mn", "1a", 0, 0, 0], ["Mn", "1a", -0.009, 0.2424, 0.2444], ["Mn", "1a", -0.0002, 0.9746, 0.5007], ["Mn", "1a", 0.0062, 0.73, 0.744], ["Mn", "1a", 0.0106, 0.4825, 0.4978], ["Mn", "1a", 0.3787, 0.5608, 0.185], ["Mn", "1a", 0.3899, 0.04, 0.6869], ["Mn", "1a", 0.4814, 0.0102, 0.0032], ["Mn", "1a", 0.49, 0.4858, 0.5015], ["Mn", "1a", 1.0005, 0.4852, 0.9984], ["Sn", "1a", 0.605, 0.9224, 0.3113], ["Sn", "1a", 0.6104, 0.4298, 0.8104], ["O", "1a", 0.2145, 0.6272, 0.8776], ["O", "1a", 0.2212, 0.3854, 0.1122], ["O", "1a", 0.2222, 0.129, 0.3794], ["O", "1a", 0.231, 0.8448, 0.6361], ["O", "1a", 0.2666, 0.1158, 0.8882], ["O", "1a", 0.2673, 0.6115, 0.3887], ["O", "1a", 0.2623, 0.8978, 0.1153], ["O", "1a", 0.2697, 0.3777, 0.617], ["O", "1a", 0.7285, 0.8795, 0.1116], ["O", "1a", 0.7322, 0.1058, 0.8809], ["O", "1a", 0.7313, 0.5971, 0.3835], ["O", "1a", 0.7377, 0.3582, 0.6137], ["O", "1a", 0.7541, 0.1038, 0.3722], ["O", "1a", 0.7836, 0.6009, 0.8686], ["O", "1a", 0.7785, 0.3685, 0.105], ["O", "1a", 0.7888, 0.8243, 0.6305]], "relaxed_in": "r²SCAN+U (U = 1.7 eV on Mn)", "starting_structure": "a calculated one from the Materials Project"}, "ground_state": {"method": "r²SCAN+U", "program": "dft", "energy_above_hull_meV_per_atom": 85, "magnetic_order": "ferrimagnetic"}, "notes_on_the_results": {"notes": ["By Löwdin's projections, Mn1's d orbitals hold 5.25 electrons, and dxy + dx²−y² − (dxz + dyz)/2 − dz² is −0.01, with z along the axis of Vzz; Mn2's d orbitals hold 5.24 electrons, and dxy + dx²−y² − (dxz + dyz)/2 − dz² is +0.01, with z along the axis of Vzz; Mn3's d orbitals hold 5.23 electrons, and dxy + dx²−y² − (dxz + dyz)/2 − dz² is +0.02, with z along the axis of Vzz. These counts move charge from anions to cations, so they compare only between sites with like neighbours, and to about 0.03 electron. A positive imbalance makes Vzz more positive, but uneven p orbitals, which aren't counted, often outweigh it.", "Where the asymmetry is near 1, Vzz's sign and axis say little.", "The remaining notes are on the crystal's structure and ground state.", "Another structure of this formula, one built by analogy in space group R-3m, lies 50 meV per atom below the crystal.", "Its opposed Mn moments are equal, as in an antiferromagnet, and it counts as ferrimagnetic only because no symmetry relates their sites.", "The electrons with a U may settle in several states, and this is the lowest that a search found in this cell."]}, "run_times": {"this_property": ["r²SCAN+U single point with electric field gradients (28 atoms, 108 k-points, spin-polarised): 69 s on 16 vCPUs (AMD EPYC).", "r²SCAN+U single point (28 atoms, 108 k-points, spin-polarised): 88 s on 16 vCPUs (AMD EPYC).", "Together these used 42 vCPU-minutes."]}}